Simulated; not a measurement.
{"formula": "CuRh2O6", "space_group": "Pmn2_1", "property": "refractive index and optical absorption", "method": {"name": "r²SCAN by independent particles, moved to HSE06's gap, without excitons, local fields, phonons or spin–orbit coupling", "program": "dft", "known_error": "We have no test on magnets, and in our tests on 54 other crystals with direct gaps over 1.2 eV, it missed the refractive index measured below the gap by 3% on average."}, "notes": ["The onsets share the error of HSE06's gap. In our tests on 44 magnetic insulators of 3d metals, HSE06 missed the measured gap, mostly an edge of absorption, by 0.7 eV on average, and was usually too wide.", "The remaining notes are on the crystal's structure and ground state.", "The crystal's structure is within 0.1 Å of space group Pnnm.", "r²SCAN binds monovalent Cu in oxides too weakly against divalent Cu and the metal, by about 0.1 eV for each Cu atom in our test against measurement. So it makes Cu₂O unstable against CuO and Cu, though the real one is stable.", "r²SCAN can choose the wrong magnetic order, or give one to a crystal that really has none."], "caution": "Some of these results are doubtful; see the notes after them.", "structure": {"cell": {"a": 9.155, "b": 4.525, "c": 4.406}, "sites": [["Cu", "2a", 0, 0.2477, 0], ["Rh", "4b", 0.1668, 0.7474, 0.4995], ["O", "2a", 0, 0.5719, 0.2874], ["O", "2a", 0, 0.9287, 0.705], ["O", "4b", 0.1669, 0.065, 0.2079], ["O", "4b", 0.1675, 0.4315, 0.7874]], "relaxed_in": "r²SCAN", "starting_structure": "a calculated one from the Open Quantum Materials Database"}, "values": {"refractive_index_at_long_wavelengths": 5.6, "electronic_permittivity": 31.4, "refractive_index_at_589_nm": 2.81, "refractive_index_at_589_nm_by_polarisation": {"along a": 2.1, "along b": 3.17, "along c": 3.06}, "birefringence_at_long_wavelengths": 0.154, "birefringence_at_589_nm": 1.075, "abbe_number": null, "onset_of_direct_absorption_at_1_per_μm_eV": 0.83, "onset_above_band_gap_eV": 0.19, "onset_of_direct_absorption_at_10_per_μm_eV": 0.85, "direct_absorption_at_589_nm_per_μm": 76, "efficiency_of_an_ideal_solar_cell_0.5_μm_thick_by_direct_absorption_percent": 17.7}, "ground_state": {"method": "r²SCAN", "program": "dft", "energy_above_hull_meV_per_atom": 62, "magnetic_order": "antiferromagnetic"}, "notes_on_the_results": {"notes": ["Every transition is moved up by 0.64 eV, which makes the least direct gap 0.83 eV, as in HSE06. The band gap in HSE06 is 0.64 eV, and without phonons nothing is absorbed between the two.", "The transition across r²SCAN's least direct gap is weak: its Kane energy 2|p|²/m is 0.07 eV, as a mean over polarisations (0.13 along a, 0.01 along b and 0.08 along c). That is summed over the 2 transitions within about 0.03 eV of the lowest. No transition at that point up to 3.0 eV higher has a mean Kane energy of 1 eV. But absorption is strong just above that gap, so the transition across the least direct gap doesn't describe the edge.", "Up to 8 eV, the mean ε₂, smoothed by 0.1 eV, has peaks of 51 at 1.1 eV and 8.6 at 5.6 eV.", "Light of 589 nm lies above the direct gap, so the index there is the real part of a complex one, which we haven't tested and which can change fast with the wavelength. The mean index doesn't rise from 656 nm to 486, where it is 3.03 and 1.84, so it has no Abbe number.", "Sunlight (AM1.5G) offers 61.1 mA/cm² above the band gap of 0.64 eV, of which a film 500 nm thick on a mirror, with no reflection at its front, absorbs 53.0 by direct transitions. With only the radiative loss of a perfect absorber with that gap, a film's efficiency would be 17.7%. That is as uncertain as the absorption near the edge.", "The shift exceeds the gap that it corrects, so the strength of the absorption near the edge is uncertain. Where that absorption is strong, the index is uncertain too, even at long wavelengths. In a magnet one shift for all transitions is crude, and those within an ion's own shell, which colour many such crystals, are missing.", "HSE06 can hold up moments and open a false gap in a compound of a 4d or 5d metal that is really a metal, as many ruthenates and molybdates are.", "The remaining notes are on the crystal's structure and ground state.", "The crystal's relaxation began in space group P4_2/mnm with 18 atoms in the primitive cell, and didn't keep that symmetry.", "Without a U, the gap in r²SCAN of a compound with moments on an open d shell can be several times too narrow.", "The ground state leaves out spin–orbit coupling, which is strong on Rh, and can change or remove the moments, and with them the order and any gap."]}, "run_times": {"this_property": ["HSE06 single point with band energies, 4 runs (36 atoms, 45 k-points, spin-polarised): from 3.2 min (bands at 12 k-points) to 5.2 min (bands at 17 k-points) on 32 vCPUs (Intel Xeon), summing to 19 min.", "PBEsol+U single point, 6 runs (36 atoms, 8 k-points, spin-polarised): 18 to 39 s each on 4 vCPUs (Intel Xeon), summing to 2.9 min.", "PBEsol+U search for the lowest filling of the orbitals (36 atoms, 8 k-points, spin-polarised, light settings): 35 s on 4 vCPUs (Intel Xeon).", "r²SCAN single point with independent-particle optics (36 atoms, 256 k-points, 306 bands, k·p interpolation between the k-points, spin-polarised): 8.5 min on 16 vCPUs (Intel Xeon).", "r²SCAN single point with independent-particle optics (36 atoms, 256 k-points, 1 k-point for the optics, 81 empty bands, spin-polarised): 6.4 min on 16 vCPUs (Intel Xeon).", "Together these used 14 vCPU-hours."]}}